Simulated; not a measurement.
{"formula": "C36H42Cr", "space_group": "C2", "property": "orbital make-up of the electronic states", "method": {"name": "r²SCAN+rVV10, with Löwdin's projections of the states", "program": "our DFT code", "known_error": "In our tests on 61 crystals, our DFT code and VASP agreed within 0.05 eV on a centre and 1 point on a share nine times in ten, but another choice of orbitals often changes a share by 10 to 60% of itself, and typically moves a centre by 0.1 eV, or by 0.3 for an early metal's d and 0.7 for a metal's p."}, "notes": ["Our DFT code projects the states on free atoms' orbitals, made orthogonal by Löwdin's method, and our own script averages over energy, so counts and shares are approximate.", "A shell's centre is the mean energy of the middle 80% of its filled states, over all its element's atoms, and its marks are the means around their 10% and 90% points. Its count includes its share of the bonds, so a formally empty shell has one too.", "Energies are from the valence-band top, and states are counted down to −12 eV, or −17 for Cr 3d and C 2p. A shell may have gaps between its marks, so its centre is a mean and needn't be a level. Weight in a distant band can pull a mark far out, and the centre too.", "The shares of the highest filled and the lowest empty state are means over any states that are degenerate with them. Those within 0.3 eV can differ, since a flatter band nearby can outweigh that state.", "The rest of the states lies in shells that aren't named, such as most elements' outer s, or in no orbital, as between the atoms. Most metals' empty p shells aren't projected on, so their neighbours' counts and shares take in part of that weight.", "The remaining notes are on the crystal's structure and ground state.", "Without a U, the gap in r²SCAN+rVV10 of a compound with moments on an open d shell can be several times too narrow.", "r²SCAN+rVV10 can choose the wrong magnetic order, or give one to a crystal that really has none."], "caution": "The crystal's structure or ground state is in some doubt; see the notes after the results.", "values": {"filled_shells": {"Cr 3d": {"electrons_per_atom": 4.8, "centre_eV": -1.35, "lower_mark_eV": -6.0, "upper_mark_eV": -0.1}, "C 2p": {"electrons_per_atom": 3.1, "centre_eV": -5.97, "lower_mark_eV": -11.7, "upper_mark_eV": -2.4}, "H 1s": {"electrons_per_atom": 0.7, "centre_eV": -6.39, "lower_mark_eV": -10.6, "upper_mark_eV": -3.5}}, "shares_within_0.3_eV_of_the_valence_band_top_percent": {"Cr 3d": 52, "C 2p": 40, "H 1s": 5, "the rest": 3}, "shares_within_0.3_eV_of_the_conduction_band_bottom_percent": {"C 2p": 55, "Cr 3d": 36, "H 1s": 3, "the rest": 6}, "shares_of_the_highest_filled_state_percent": {"C 2p": 50, "Cr 3d": 44, "H 1s": 4, "the rest": 2}, "shares_of_the_lowest_empty_state_percent": {"C 2p": 63, "Cr 3d": 30, "H 1s": 2, "the rest": 6}, "other_spins_edge_below_the_valence_band_top_eV": 0.19, "other_spins_edge_above_the_conduction_band_bottom_eV": 0.02, "top_and_bottom_have_opposite_spins": true}, "structure": {"cell": {"a": 18.01, "b": 8.257, "c": 10.209, "beta": 118.91}, "sites": [["Cr", "2a", 0, -0.0032, 0], ["C", "4c", 0.0105, 0.1468, 0.6964], ["C", "4c", 0.0116, 0.3888, 0.8439], ["C", "4c", 0.0293, 0.3281, 0.7188], ["C", "4c", 0.0494, 0.0545, 0.8442], ["C", "4c", 0.0883, 0.7998, 0.0733], ["C", "4c", 0.0979, 0.1455, 0.9771], ["C", "4c", 0.1015, 0.3259, 0.9551], ["C", "4c", 0.1008, 0.803, 0.3749], ["C", "4c", 0.1194, 0.7866, 0.5227], ["C", "4c", 0.1253, 0.3574, 0.8278], ["C", "4c", 0.1251, 0.9292, 0.1757], ["C", "4c", 0.1316, 0.0877, 0.1257], ["C", "4c", 0.1479, 0.907, 0.3348], ["C", "4c", 0.1516, 0.5325, 0.8268], ["C", "4c", 0.1897, 0.2494, 0.8157], ["C", "4c", 0.1874, 0.8703, 0.6356], ["C", "4c", 0.2162, 0.99, 0.4491], ["C", "4c", 0.236, 0.9711, 0.5979], ["H", "4c", 0.0005, 0.393, 0.6119], ["H", "4c", 0.0076, 0.5201, 0.8477], ["H", "4c", 0.0361, 0.0969, 0.6269], ["H", "4c", 0.0414, 0.3342, 0.1492], ["H", "4c", 0.0582, 0.1285, 0.3673], ["H", "4c", 0.0466, 0.7393, 0.2884], ["H", "4c", 0.0684, 0.9325, 0.835], ["H", "4c", 0.0781, 0.6868, 0.1162], ["H", "4c", 0.0802, 0.709, 0.5498], ["H", "4c", 0.1033, 0.7831, 0.9838], ["H", "4c", 0.1031, 0.6202, 0.8138], ["H", "4c", 0.138, 0.3898, 0.0612], ["H", "4c", 0.157, 0.1805, 0.2117], ["H", "4c", 0.1651, 0.5499, 0.7344], ["H", "4c", 0.1788, 0.1211, 0.8241], ["H", "4c", 0.1881, 0.2693, 0.7083], ["H", "4c", 0.2098, 0.5608, 0.9298], ["H", "4c", 0.2021, 0.8564, 0.7513], ["H", "4c", 0.2109, 0.5378, 0.3159], ["H", "4c", 0.2538, 0.2794, 0.9032], ["H", "4c", 0.2546, 0.0704, 0.4222]], "relaxed_in": "r²SCAN+rVV10", "starting_structure": "a measured one from the Crystallography Open Database"}, "ground_state": {"method": "r²SCAN+rVV10", "program": "our DFT code", "energy_above_hull_meV_per_atom": 158, "magnetic_order": "ferromagnetic", "kind_of_order_is_decided_in_this_method": false}, "notes_on_the_results": {"notes": ["The remaining notes are on the crystal's structure and ground state.", "The magnetic order is undecided, since the lowest states are too close to rank with confidence. The spins lie 8.3 Å or more apart and hardly couple, so they would be paramagnetic at all but the lowest temperatures."]}, "run_times": {"this_property": ["Our DFT code, r²SCAN+rVV10 single point with density of states (79 atoms, 48 k-points, 448-point k-mesh for the density of states, spin-polarised): 17 min on 16 vCPUs (AMD EPYC)."]}}